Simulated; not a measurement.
{"formula": "CaIr2SiAs", "space_group": "P4/nmm", "property": "relaxed structure and formation energy", "method": {"name": "r²SCAN", "program": "our DFT code", "known_error": "On compounds other than oxides and halides in our tests, it missed measured formation enthalpies by 0.06 eV per atom and volumes by 1.6% on average. Its competing phases and elements may have used any of our builds. Put on one zero, their energies agreed within 0.13 meV per atom in nine of ten, but about one magnetic run in fifty ended in another state."}, "notes": ["A learned potential took the relaxation's first steps, and DFT finished it. No distortion of lower symmetry was looked for, except any that an order of spins or orbitals brings, so the crystal may be unstable against one.", "The values with spin–orbit coupling rest on a further run, with no atom moved. All the others leave it out. In our tests on six compounds, our DFT code and VASP differed by 0.01 eV per atom on average in the coupling's effect on the formation energy.", "The hull is built from a list of measured and predicted phases of these elements, in the same method. Most of those were relaxed by a learned potential and then loosely by DFT, which in a few left the potential's cell as it was.", "In our tests the cohesive energies of 22 transition metals missed by 0.4 eV per atom on average, and a compound carries its elements' errors in proportion.", "The states at the Fermi level are averaged over about 0.1 eV.", "A label such as Ir1 counts that element's sites, in the structure's order.", "Our list of phases has no other structure of this formula, so none was compared."], "values": {"formation_energy_eV_per_atom": -0.82, "energy_above_hull_meV_per_atom": 92, "cohesive_energy_eV_per_atom": 5.59, "band_gap_eV": 0.0, "states_at_fermi_level_per_eV_per_atom": 0.46, "unenhanced_sommerfeld_coefficient_mJ_per_K2_per_mol_of_atoms": 1.08, "density_g_per_cm3": 10.08, "volume_Å3_per_atom": 17.38, "magnetic_order": "none", "formation_energy_with_spin_orbit_eV_per_atom": -0.804, "band_gap_with_spin_orbit_eV": 0.0, "states_at_fermi_level_with_spin_orbit_per_eV_per_atom": 0.45, "dimensions_of_bonding": 3, "is_polar": false, "nearest_neighbours_Å": {"Ir–Si": 2.37, "Ir–As": 2.45, "Ca–As": 3.18}, "neighbours": {"Ca": "4 As at 3.18 Å, 8 Ir (4 at 3.22 and 4 at 3.23 Å) and 4 Si at 3.25 Å [1 more Si at 3.64 Å]", "Ir1": "4 Si at 2.44 Å and 4 Ir at 3.01 Å", "Ir2": "1 Si at 2.37 Å and 4 As at 2.45 Å [IrAs₄, all to one side, with angles of 76 and 120°]", "Si": "5 Ir (1 at 2.37 and 4 at 2.44 Å) and 4 Ca at 3.25 Å [1 more Ca at 3.64 Å]", "As": "4 Ir at 2.45 Å and 4 Ca at 3.18 Å"}, "shortest_distances_of_other_pairs_Å": {"Si–Si": 3.85}, "lowest_mixture_of_other_formulas": [{"formula": "Ca5Ir19Si12", "space_group": "P-62m", "share_of_atoms": 0.6, "formation_energy_eV_per_atom": -0.89, "structure_is_by_analogy": true}, {"formula": "Ca4As3", "space_group": "Pbam", "share_of_atoms": 0.173, "formation_energy_eV_per_atom": -1.372, "structure_is_from": "the Materials Project"}, {"formula": "IrAs2", "space_group": "P2_1/c", "share_of_atoms": 0.142, "formation_energy_eV_per_atom": -0.555, "structure_is_from": "the Materials Project"}, {"formula": "Ca4Ir8As7", "space_group": "P2_1/m", "share_of_atoms": 0.086, "formation_energy_eV_per_atom": -0.728, "structure_is_from": "the Materials Project"}], "energy_above_that_mixture_meV_per_atom": 92}, "structure": {"origin_choice": 2, "cell": {"a": 4.255, "c": 9.601}, "sites": [["Ca", "2c", 0.25, 0.25, 0.2537], ["Ir", "2a", 0.75, 0.25, 0], ["Ir", "2c", 0.25, 0.25, 0.6273], ["Si", "2c", 0.25, 0.25, 0.8745], ["As", "2b", 0.75, 0.25, 0.5]], "relaxed_in": "r²SCAN", "before_relaxation": {"source": "a calculated one, made by putting other elements into a structure from the Materials Project or the Crystallography Open Database and relaxing it with the learned potential PET-OMat", "space_group": "P4/nmm", "origin_choice": 2, "cell": {"a": 4.278, "c": 9.718}, "sites": [["Ca", "2c", 0.25, 0.25, 0.2517], ["Ir", "2a", 0.75, 0.25, 0], ["Ir", "2c", 0.25, 0.25, 0.631], ["Si", "2c", 0.25, 0.25, 0.8751], ["As", "2b", 0.75, 0.25, 0.5]]}}, "notes_on_the_results": {"notes": ["Through its 4 As, Ca shares a face with 1 Ir, edges with 4 Ca and 4 Ir, and corners with 4 Ca (Ca–As–Ca 84°) and 4 Ir. Through its 4 As, Ir2 shares a face with 1 Ca, edges with 4 Ca and 4 Ir, and corners with 4 Ca and 4 Ir (Ir–As–Ir 120°). That count leaves out Si.", "The formation energy is relative to fcc Ca, fcc Ir, diamond Si and black As (not its usual form).", "No lower state came from starting with parallel or opposed spins."]}, "run_times": {"relaxation_and_ground_state": ["The learned potential PET-MAD, first guess at the structure, which DFT may not use (10 atoms): 9 s on 4 vCPUs (AMD EPYC).", "Our DFT code, r²SCAN single point, 10 runs: from 9 s (10 atoms, 192 k-points, light settings) to 30 s (20 atoms, 98 k-points, spin-polarised, light settings) on 4 vCPUs (AMD EPYC), summing to 2.5 min.", "Our DFT code, r²SCAN single point, 2 runs (20 atoms, 96 k-points, spin-polarised, light settings): 13 to 19 s each on 16 vCPUs (AMD EPYC).", "Our DFT code, r²SCAN relaxation (10 atoms, 216 k-points, 6 steps): 20 s on 4 vCPUs (AMD EPYC).", "Our DFT code, r²SCAN single point with band energies (10 atoms, 256 k-points, bands at 144 k-points): 7 s on 16 vCPUs (AMD EPYC).", "Our DFT code, r²SCAN single point with density of states (10 atoms, 147 k-points, 1,176-point k-mesh for the density of states): 15 s on 4 vCPUs (AMD EPYC).", "Our DFT code, r²SCAN+SOC single point with density of states (10 atoms, 147 k-points, 1,176-point k-mesh for the density of states): 23 s on 16 vCPUs (AMD EPYC).", "Together these used 30 vCPU-minutes."]}}